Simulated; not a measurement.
{"formula": "AgCuFeF6", "space_group": "C2/c", "property": "orbital make-up of the electronic states", "method": {"name": "r²SCAN+U (U = 3 eV on Cu and 2.5 eV on Fe), with Löwdin's projections of the states", "program": "our DFT code", "known_error": "In our tests on eleven compounds of Cr to Ni, VASP's U, which acts on other orbitals than our DFT code's, gave the d states 1 to 9 points more of the valence edge, in one made the lowest empty state another band's, and moved the d states' centre up by up to 0.4 eV and the anion's p down by up to 0.6 in the five where those were compared, while another choice of orbitals often changes a share by 10 to 60% of itself."}, "notes": ["Our DFT code projects the states on free atoms' orbitals, made orthogonal by Löwdin's method, and our own script averages over energy, so counts and shares are approximate.", "A shell's centre is the mean energy of the middle 80% of its filled states, over all its element's atoms, and its marks are the means around their 10% and 90% points. Its count includes its share of the bonds, so a formally empty shell has one too.", "What a shell has below the lowest energy that is counted, as in the 2s bands of N, O and F, is left out, so its count can be short.", "Energies are from the valence-band top, and states are counted down to −12 eV. A shell may have gaps between its marks, so its centre is a mean and needn't be a level. Weight in a distant band can pull a mark far out, and the centre too.", "The U lowers the filled states of the shell that it acts on and raises the empty ones, so these figures depend on its size.", "The shares of the highest filled and the lowest empty state are means over any states that are degenerate with them. Those within 0.3 eV can differ, since a flatter band nearby can outweigh that state.", "The rest of the states lies in shells that aren't named, such as most elements' outer s, or in no orbital, as between the atoms. Most metals' empty p shells aren't projected on, so their neighbours' counts and shares take in part of that weight.", "The remaining notes are on the crystal's structure and ground state.", "In our tests on five chlorides and bromides, the gap in r²SCAN with a U was up to 1.5 eV too narrow. We have tested no fluoride, whose gap may be several eV too narrow.", "r²SCAN+U can choose the wrong magnetic order, or give one to a crystal that really has none.", "Where Cu is beyond divalent, the gap and the moments can be false: r²SCAN with a U gave both to LaCuO₃, whose films are paramagnetic metals (Wang et al., arXiv:2504.07369, 2025).", "With a U, an order of the d orbitals can distort a crystal far more than it really does."], "caution": "The crystal's structure or ground state is in some doubt; see the notes after the results.", "structure": {"cell": {"a": 5.205, "b": 9.325, "c": 10.17, "beta": 90.83}, "sites": [["Ag", "4a", 0, 0, 0], ["Cu", "4e", 0, 0.3299, 0.25], ["Fe", "4e", 0, 0.6628, 0.25], ["F", "8f", 0.1365, 0.4906, 0.6454], ["F", "8f", 0.1893, 0.1867, 0.6505], ["F", "8f", 0.1988, 0.1818, 0.1384]], "relaxed_in": "r²SCAN+U (U = 3 eV on Cu and 2.5 eV on Fe)", "starting_structure": "a calculated one from the Alexandria database"}, "values": {"filled_shells": {"Ag 4d": {"electrons_per_atom": 9.9, "centre_eV": -0.67, "lower_mark_eV": -1.9, "upper_mark_eV": -0.1}, "Cu 3d": {"electrons_per_atom": 9.1, "centre_eV": -4.18, "lower_mark_eV": -6.5, "upper_mark_eV": -2.1}, "Fe 3d": {"electrons_per_atom": 5.5, "centre_eV": -6.97, "lower_mark_eV": -8.2, "upper_mark_eV": -3.1}, "F 2p": {"electrons_per_atom": 5.7, "centre_eV": -4.41, "lower_mark_eV": -6.3, "upper_mark_eV": -2.7}}, "shares_within_0.3_eV_of_the_valence_band_top_percent": {"Ag 4d": 82, "F 2p": 14, "Fe 3d": 1, "Cu 3d": 1, "the rest": 1}, "shares_within_0.3_eV_of_the_conduction_band_bottom_percent": {"Cu 3d": 75, "F 2p": 16, "Fe 3d": 5, "Ag 4d": 1, "the rest": 3}, "shares_of_the_highest_filled_state_percent": {"Ag 4d": 78, "F 2p": 18, "Fe 3d": 2, "Cu 3d": 2, "the rest": 1}, "shares_of_the_lowest_empty_state_percent": {"Cu 3d": 76, "F 2p": 13, "Fe 3d": 6, "the rest": 5}}, "ground_state": {"method": "r²SCAN+U", "program": "our DFT code", "energy_above_hull_meV_per_atom": 40, "magnetic_order": "antiferromagnetic"}, "notes_on_the_results": {"notes": ["The remaining notes are on the crystal's structure and ground state.", "The crystal's relaxation began in space group P-31c with 18 atoms in the primitive cell, and didn't keep that symmetry.", "The electrons with a U may settle in several states, and this is the lowest that a search found in this cell."]}, "run_times": {"this_property": ["Our DFT code, r²SCAN+U single point with density of states (36 atoms, 45 k-points, 396-point k-mesh for the density of states, spin-polarised): 2.1 min on 16 vCPUs (AMD EPYC)."]}}